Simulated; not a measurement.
{"formula": "Sr2FeIrO6", "space_group": "P2_1/c", "property": "plasma frequency and Fermi velocity", "method": {"name": "r²SCAN+U (U = 2.5 eV on Fe)", "program": "The DFT code and BoltzTraP2 26.3.1", "known_error": "In our tests on 28 metals, its plasma frequencies missed the measured ones by 13% in the median and were mostly too high, most of all in the magnets Fe and FeSn, at 1.7 and 2.6 times the measured."}, "notes": ["BoltzTraP2 interpolated the bands from 1729 irreducible k-points. The sums over the Fermi surface are at 300 K, without spin–orbit coupling. The plasma frequency is Drude's, unscreened. All electrons are taken to have one mean free path λ, which isn't calculated. Correlations that make electrons heavier are left out.", "These figures depend on the U, and this method can leave a real Mott insulator metallic.", "These are the figures of the magnetic order that is given, and can change much with that order.", "The remaining notes are on the crystal's structure and ground state.", "The magnetic orders were compared without spin–orbit coupling, which is strong on Ir, and can change which is lowest.", "r²SCAN+U can choose the wrong magnetic order, or give one to a crystal that really has none."], "caution": "The crystal's structure or ground state is in some doubt; see the notes after the results.", "structure": {"cell": {"a": 5.588, "b": 5.552, "c": 9.636, "beta": 125.41}, "sites": [["Sr", "4e", 0.2515, 0.0084, 0.75], ["Fe", "2a", 0, 0, 0], ["Ir", "2d", 0.5, 0, 0.5], ["O", "4e", 0.2094, 0.0017, 0.2527], ["O", "4e", 0.2621, 0.7341, 0.0223], ["O", "4e", 0.2886, 0.2392, 0.0223]], "relaxed_in": "r²SCAN+U (U = 2.5 eV on Fe)", "starting_structure": "a calculated one from the Alexandria database"}, "values": {"plasma_frequency_eV": 2.51, "rms_fermi_velocity_1e5_m_per_s": 3.62, "resistivity_times_mean_free_path_1e-16_ohm_m2": 29.7, "lowest_plasma_frequency_eV": 2.48, "highest_plasma_frequency_eV": 2.55, "resistivity_times_mean_free_path_along_best_axis_1e-16_ohm_m2": 29.0, "resistivity_times_mean_free_path_along_worst_axis_1e-16_ohm_m2": 30.2, "spin_polarisation_of_current_percent": -100}, "ground_state": {"method": "r²SCAN+U", "program": "dft", "energy_above_hull_meV_per_atom": 0, "magnetic_order": "ferromagnetic"}, "notes_on_the_results": {"notes": ["The plasma frequency is 2.55 eV along b, 2.51 at 17° from the normal to the bc plane and 2.48 at 17° from c, with a root mean square of 2.51.", "The resistivity times λ is 29.0 × 10⁻¹⁶ Ω m² along b, 29.8 at 16° from the normal to the bc plane and 30.2 at 16° from c, with a harmonic mean of 29.7.", "The mean plasma frequency is 0.00 eV for the majority spin and 2.51 eV for the minority spin, which add in squares. In these sums the two spins have 0.00 and 0.22 states per eV and atom. With one relaxation time, the current's spin polarisation is 100%, in favour of the minority spin.", "The remaining notes are on the crystal's structure and ground state.", "The crystal comes out as a metal with its U, which suits insulators: a U favours moments, and an order of charges or orbitals that would open a gap can be missed."]}, "run_times": {"this_property": ["r²SCAN+U single point with band energies, 11 runs (20 atoms, 400 k-points, spin-polarised): from 48 s (bands at 237 k-points) to 2.0 min (bands at 432 k-points) on 16 vCPUs (AMD EPYC), summing to 14 min.", "BoltzTraP2, band interpolation and Boltzmann transport, 4 runs (20 atoms, 10 bands): from 4 s (237 irreducible k-points) to 14 s (1,729 irreducible k-points) on 4 vCPUs (Intel Xeon), summing to 29 s.", "Together these used 3.9 vCPU-hours."]}}